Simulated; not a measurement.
{"formula": "Tl2ZrCl5F", "space_group": "I4mm", "property": "band gap", "method": {"name": "HSE06, without phonons or spin–orbit coupling, but for the values that name the coupling", "program": "dft"}, "notes": ["The change that spin–orbit coupling makes to the gap is from HSE06 made self-consistent with it.", "In our tests on five halides of Tl or Pb, HSE06's gap with the coupling was 0.4 to 1.0 eV narrower than the measured one.", "Coordinates of k are in the reciprocal axes of the conventional cell."], "structure": {"cell": {"a": 7.05, "c": 9.457}, "sites": [["Tl", "4b", 0, 0.5, 0], ["Zr", "2a", 0, 0, 0.2542], ["Cl", "2a", 0, 0, 0.9927], ["Cl", "8c", 0.2485, 0.2485, 0.247], ["F", "2a", 0, 0, 0.4603]], "relaxed_in": "r²SCAN+rVV10", "starting_structure": "a calculated one from the Alexandria database"}, "values": {"band_gap_eV": 4.32, "gap_type": "indirect", "valence_top_at": "zone-boundary point k = (0, 0, 1)", "conduction_bottom_at": "Γ", "least_direct_gap_eV": 4.5, "least_direct_gap_at": "zone-boundary point k = (0, 0, 1)", "band_gap_with_spin_orbit_eV": 4.3, "least_direct_gap_with_spin_orbit_eV": 4.5}, "ground_state": {"method": "r²SCAN+rVV10", "program": "dft", "energy_above_hull_meV_per_atom": 41, "band_gap_eV": 3.62, "band_gap_with_spin_orbit_eV": 3.6, "magnetic_order": "none"}, "notes_on_the_results": {"on_the_method": {"known_error": "In our tests on ten ionic halides to which it gave 4 to 6 eV, HSE06 was 1.1 to 2.6 eV narrower than the measured band gap."}}, "run_times": {"this_property": ["HSE06 single point with band energies (9 atoms, 3×3×3 k-mesh, bands at 4 k-points): 11 s on 16 vCPUs (Intel Xeon).", "HSE06 single point (9 atoms, 16 k-points): 19 s on 16 vCPUs (Intel Xeon).", "HSE06+SOC single point (9 atoms, 16 k-points): 37 s on 16 vCPUs (Intel Xeon).", "Together these used 18 vCPU-minutes."]}}